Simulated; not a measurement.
{"film": "hydrogenated amorphous silicon carbonitride (SiCN:H) with 21% H", "guest": "Na", "method": "Plane-wave PAW DFT in our DFT code, at Γ, in fixed periodic cells with one added atom of the guest. Many starts were proposed by a learned potential, and r²SCAN found every structure here, with a cutoff of 330 eV, coarse grids and a held total spin. Energies are single points at those structures, with a free spin and the program's search for lower electronic states, in r²SCAN, r²SCAN+rVV10 and PBEsol at 570 eV, and in HSE06 and DD-PBE0 at 510 eV. (The cutoffs are smooth, and the program's warnings quote their upper ends, 10% higher.) Another method may prefer another site, spin or path than r²SCAN's. DD-PBE0 is PBE0 with 1/ε∞ of exact exchange, here 0.23. A full shell with a wide gap was tested for a magnetic state only in r²SCAN. There is no spin–orbit coupling, and no thermal or zero-point term. A cell's highest filled and lowest empty Kohn–Sham levels are given where they lie at the guest, shifted for its images, which can put them outside the gap.", "cells": "The film is modelled by 5 periodic cells, with no surface, which were chosen from 12 for a low energy and a wide gap. Each was built from chosen groups, with no dangling bond, by Wooten, Winer and Weaire's bond switching on our own rough springs, at a chosen 2.35 g/cm³, so its chemistry is assumed, and a deposited film has more defects. The learned potential PET-MAD-S 1.6 then relaxed each, with or without a brief anneal, and kept whichever of 60 or more local disturbances lowered it, and r²SCAN+rVV10 relaxed it to zero stress. This record uses 2 of them. Once relaxed, the first has one twofold N.", "check_against_measurements": "We found no measured energy of solution or charge level to check these against. Ten ions' bonds in silica, two silicate glasses and As₂Se₃ were a mean of 3.7% from those in X-ray absorption, and mostly too long, which missed our mark of 3%. The measured ions have compensating charges nearby, which these lack, and six are in a glass of another composition.", "known_errors": "Cells scatter by a median 0.14 eV, and in 10 trials another seed's first search moved the stablest energy by a mean of 0.15 eV (each about 6% of a typical one), and at worst by 0.65 eV. In cells four times as large, 9 energies at charge +1 moved by a mean of 0.02 eV (about 1%), 16 at +2 by 0.10 eV (2%), and 10 at higher charges by 0.25 eV (5%), and at worst by 0.53 eV. About a tenth of charged sites have a potential that is centred away from the guest, and can be further off. VASP's r²SCAN, at the same structures, differed from 21 energies of solution by a mean of 0.04 eV (1.5%). A search twice as hard found a site over 0.1 eV lower for 16 of 81 charges, and ended that much higher for 3. Real films have rarer and deeper sites, and other defects, than a few small cells do, and their density may differ.", "film_alone": {"atoms_in_a_cell": {"Si": 46, "N": 32, "C": 26, "H": 28}, "density_g_per_cm3": 2.51, "r²SCAN_permittivity_at_Γ_as_a_median_of_three_cells": {"static": 7.48, "optical": 4.29}, "gap_at_Γ_eV": {"r²SCAN": 3.16, "r²SCAN+rVV10": 3.14, "PBEsol": 2.68, "HSE06": 3.91, "DD-PBE0": 4.5}, "flaws_summed_over_these_cells": {"N with 2 bonds": 1, "C with 5 bonds": 1, "Si with 5 bonds": 1, "N with 4 bonds": 1}}, "definitions": "An energy of solution is that of moving one atom from its own crystal (bcc Na, relaxed in each semilocal method on a dense mesh), or from the vacuum, to the lowest site found in a cell. Any electrons go to or from the middle of that method's gap. A real contact sets another Fermi level, and each eV higher adds the charge × 1 eV, so a negative energy needn't mean that the metal dissolves. A charge is the whole cell's, and needn't be the guest's oxidation state. Its images are corrected by Kumagai and Oba's scheme. Charges from 0 to +1 were tried. A learned potential relaxed over 100 starts in a cell, in its voids and its bonds, and at each charge r²SCAN relaxed the lowest few and some others. The guest replaces no atom, so a slow reaction with the film could end lower. A charge has values only if r²SCAN leaves no loose electron, hole or spin in the film in at least half of the cells, though the film's own bonds may take up or give a pair of electrons. A level under 0 or over the gap lies in a band. Two of the film's atoms count as bonded up to 0.33 Å over their covalent radii's sum, unless both are Si, Ge, B or P and they share two or more N, O or C neighbours. A bond is listed as broken or made only if their distance also changes by over 0.5 Å, and a metal's contacts with metals, Si or Ge aren't listed.", "stablest_charge_at_mid-gap": {"r²SCAN": "+1", "r²SCAN+rVV10": "+1", "PBEsol": "+1", "HSE06": "+1", "DD-PBE0": "+1"}, "its_mean_energy_of_solution_eV": {"from_its_crystal": {"r²SCAN": -0.73, "r²SCAN+rVV10": -0.87, "PBEsol": -0.64}, "from_the_free_atom": {"r²SCAN": -1.81, "r²SCAN+rVV10": -2.0, "PBEsol": -1.79, "HSE06": -1.67, "DD-PBE0": -1.68}}, "references'_moments_μB": {"the_free_atom": 1.0}, "methods_agree_on": {"the_sign_from_its_crystal": true, "the_sign_from_the_free_atom": true}, "by_charge": {"+1": {"mean_from_its_crystal_eV": {"r²SCAN": -0.73, "r²SCAN+rVV10": -0.87, "PBEsol": -0.64}, "mean_from_the_free_atom_eV": {"r²SCAN": -1.81, "r²SCAN+rVV10": -2.0, "PBEsol": -1.79, "HSE06": -1.67, "DD-PBE0": -1.68}, "r²SCAN_lowest_sites": {"cell 1": {"from_its_crystal_eV": -0.67, "charge_correction_in_that_eV": 0.3, "film's_bonds_changed": {"broken": {"Si–C": 2, "Si–N": 2}, "made": {"Si–N": 4, "Si–C": 1}}, "neighbours_Å": "N 2.49, N 2.57, N 2.67, N 2.85, N 2.87, Si 3.02", "guest's_Bader_charge_e": 0.88, "cell's_moment_μB": 0, "atoms_within_3.6_Å_of_the_guest_xyz": "N 2.13 -0.55 1.17; N -1.49 2.00 -0.63; N 1.37 2.07 -0.98; H -1.10 -0.34 2.44; N 0.07 2.32 1.65; N -1.42 -2.45 -0.45; Si -0.18 2.38 -1.78; Si -0.92 -2.63 1.16; C -1.64 -1.27 2.27; H -2.33 -2.00 -0.59; Si 1.44 2.72 0.67; C 2.11 -1.79 -1.59; Si 3.10 -0.70 -0.33; H -0.29 1.43 -2.91; H -1.43 -1.12 -2.72; H -3.33 0.09 -0.23; Si -1.35 2.95 0.93; C 0.89 -3.17 1.19; Si 2.08 -2.03 2.10"}, "cell 2": {"from_its_crystal_eV": -0.79, "charge_correction_in_that_eV": 0.26, "film's_bonds_changed": "none", "neighbours_Å": "H 2.32, N 2.47, N 2.60, N 2.68", "guest's_Bader_charge_e": 0.9, "cell's_moment_μB": 0, "atoms_within_3.6_Å_of_the_guest_xyz": "H 0.82 1.95 0.96; N -0.86 -0.02 -2.31; N -2.06 1.48 0.58; N -1.94 -1.57 0.96; H 1.65 -2.32 -0.37; Si -2.86 -0.10 0.61; H -0.20 -0.56 -2.88; H -0.35 0.57 2.88; H 1.82 -0.28 -2.94; Si -2.41 -0.97 -2.34"}}}}, "charges_with_no_value": {"0": "In r²SCAN much of the spin lies in the film, away from the guest, in most or all of the cells."}, "doubts": ["Some of these results are doubtful; see the notes after them."], "notes_on_the_results": {"doubts": ["The search found the cell lower at mid-gap at charge 0, which has no value.", "At charge +1 in cell 1, the guest binds to or undoes a flaw of the cell's own (C with 5 bonds, N with 2 bonds), which may hold some of the charge, and may be rarer in a real film.", "At charge +1 in cell 1, the film ends 1.31 eV lower in r²SCAN once the guest is taken out again, and that gain isn't counted."]}, "run_times": ["the guest's starting places, by geometry alone, 2 runs: 14 to 15 s each on 4 vCPUs (AMD EPYC).", "relaxations with a learned potential, and not DFT, 8 runs (133 atoms): 7 to 42 s each on one shared H100.", "relaxations at each charge, in r²SCAN at the searches' cutoff, in our DFT code, 2 runs (133 atoms): 575 to 901 s each on 8 vCPUs (AMD EPYC, Intel Xeon).", "single points in r²SCAN, then r²SCAN+rVV10, then PBEsol, with the search for lower states, in our DFT code, 4 runs (132 to 133 atoms): 62 to 251 s each on 8 vCPUs (AMD EPYC, Intel Xeon).", "single points in HSE06, then DD-PBE0, with the search for lower states, in our DFT code, 2 runs (132 atoms): 12 s each on one H200.", "relaxations at each charge, in r²SCAN at the searches' cutoff, in our DFT code: 5 s on 4 vCPUs (Intel Xeon).", "relaxations of the film with the guest taken out, in r²SCAN at the searches' cutoff, in our DFT code, 3 runs (132 atoms): 94 to 186 s each on 4 vCPUs (Intel Xeon).", "single points in r²SCAN, with the search for lower states, in our DFT code, 3 runs (132 atoms): 47 to 54 s each on 8 vCPUs (AMD EPYC, AMD EPYC 9755, Intel Xeon).", "single points in HSE06, then DD-PBE0, with the search for lower states, in our DFT code, 2 runs (133 atoms): 162 to 205 s each on 16 vCPUs (AMD EPYC 9755, Intel Xeon).", "the free atom in r²SCAN, in our DFT code (1 atoms): 24 s on 8 vCPUs (AMD EPYC).", "the free atom in r²SCAN+rVV10, in our DFT code (1 atoms): 30 s on 8 vCPUs (AMD EPYC).", "the free atom in PBEsol, in our DFT code (1 atoms): 10 s on 8 vCPUs (AMD EPYC).", "the free atom in HSE06, in our DFT code (1 atoms): 23 s on 8 vCPUs (AMD EPYC).", "the free atom in DD-PBE0, in our DFT code (1 atoms): 22 s on 8 vCPUs (AMD EPYC).", "the guest's own crystal, relaxed in r²SCAN, in our DFT code (1 atoms): 10 s on 8 vCPUs (AMD EPYC).", "the guest's own crystal, relaxed in r²SCAN+rVV10, in our DFT code (1 atoms): 10 s on 8 vCPUs (AMD EPYC).", "the guest's own crystal, relaxed in PBEsol, in our DFT code (1 atoms): 8 s on 8 vCPUs (AMD EPYC)."]}